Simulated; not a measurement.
{"formula": "ScCoPdIn", "space_group": "F-43m", "property": "Bader charges", "method": {"name": "r²SCAN, with Bader's analysis of the density", "program": "our DFT code", "known_error": "In our tests on over 100 crystals, our DFT code's and VASP's mean charges of an element differed by 0.01 e in the median, and by about 0.3 e at most, in perchlorates, where our DFT code's match a calculation with all the electrons."}, "notes": ["A Bader charge is not an oxidation state: in a salt it's usually smaller, and in an alloy it also counts how the atoms share the space.", "Our own script averages the atoms' charges, and gives any maximum of the density on a bond between two like atoms of a non-metal or metalloid to those atoms.", "Electrons between the atoms, as in an electride, count as an atom's unless the density has a maximum there.", "The remaining notes are on the crystal's structure and ground state.", "r²SCAN puts the magnetic metals Cr, Fe and Co too low in energy beside many of their compounds, so one that has been made can seem unstable, most of all where that element is among its competing phases.", "r²SCAN can give a metal moments that are too large, or that the real one lacks, and can choose the wrong order."], "structure": {"cell": {"a": 6.421}, "sites": [["Sc", "4a", 0, 0, 0], ["Co", "4c", 0.25, 0.25, 0.25], ["Pd", "4d", 0.75, 0.75, 0.75], ["In", "4b", 0.5, 0.5, 0.5]], "relaxed_in": "r²SCAN", "starting_structure": "a calculated one from the Open Quantum Materials Database"}, "values": {"mean_charges_e": {"Sc": 1.56, "Co": -0.46, "Pd": -1.19, "In": 0.08}, "mean_basin_volumes_Å3": {"Sc": 10.5, "Co": 16.3, "Pd": 21.1, "In": 18.4}}, "ground_state": {"method": "r²SCAN", "program": "our DFT code", "energy_above_hull_meV_per_atom": 42, "magnetic_order": "antiferromagnetic"}, "run_times": {"this_property": ["Our DFT code, r²SCAN single point with Bader charges (8 atoms, 640 k-points, spin-polarised): 62 s on 4 vCPUs (AMD EPYC)."]}}